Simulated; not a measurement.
{"formula": "LaSeS", "space_group": "P4/nmm", "property": "optical response and colour of a metal", "method": {"name": "r²SCAN", "program": "dft", "known_error": "In our tests on 21 metals, its reflectance near 633 nm missed the measured one by 4 percentage points in the median, but by 19 to 28 in copper, TiN and AuAl₂, and in an earlier test by 38 in VN."}, "notes": ["The spectrum is that of independent particles, without local fields or spin–orbit coupling. The free electrons' damping isn't calculated, but taken as 0.1 eV. The transitions between bands are smeared by 0.1 eV, and their lifetimes, which would smooth peaks and dips, are left out.", "r²SCAN misplaces the f levels of La, so the transitions from or to them are unreliable.", "The lowest plasmon is taken as the first energy at which ε₁ rises through zero with an ε₂ under 2, or under 5 if that zero is sharp. The strongest peak of energy loss can lie far higher."], "caution": "The crystal's structure or ground state is in some doubt; see the notes after the results.", "structure": {"origin_choice": 2, "cell": {"a": 4.145, "c": 8.463}, "sites": [["La", "2c", 0.25, 0.25, 0.2855], ["Se", "2a", 0.75, 0.25, 0], ["S", "2c", 0.25, 0.25, 0.6341]], "relaxed_in": "r²SCAN", "starting_structure": "a calculated one from the Alexandria database"}, "values": {"unscreened_plasma_energy_of_free_electrons_eV": 5.24, "least_unscreened_plasma_energy_over_polarisations_eV": 0.49, "polarisation_of_plasmon_and_onset": "across c", "lowest_plasmon_eV": 2.27, "interband_onset_eV": null, "width_of_clear_window_above_plasmon_eV": 0.0, "reflectance_percent": {"450 nm": 16, "550 nm": 22, "633 nm": 60, "650 nm": 63}, "permittivity_at_633_nm": {"ε1": 1.0, "ε2": 0.91}, "dip_in_reflectance": {"wavelength_nm": 460, "reflectance_percent": 16}, "interband_ε2": {"0.5 eV": 1.2, "0.75 eV": 0.35, "1 eV": 0.18, "1.25 eV": 0.13, "1.5 eV": 0.17, "2 eV": 0.61, "3 eV": 2.0, "5 eV": 7.5}, "colour_CIELAB": {"L*": 62, "a*": 28, "b*": 26, "C*": 38}, "sunlight_absorbed_by_an_opaque_piece_percent": 47, "daylight_through_a_10_nm_film_percent": 75, "width_of_hyperbolic_range_eV": 1.84, "absorption_of_a_small_sphere_in_water_um2_per_um3": {"400 to 700 nm": 28, "700 to 1350 nm": 2.8}, "mean_interband_ε2_from_800_to_2500_nm": 0.3}, "ground_state": {"method": "r²SCAN", "program": "dft", "energy_above_hull_meV_per_atom": 32, "magnetic_order": "none"}, "notes_on_the_results": {"notes": ["A reflectance is a flat surface's at normal incidence, and the colour is that of its mirror reflection in daylight. They and ε are means over polarisations. The film is free-standing, and the sunlight is AM1.5G. The sphere is far smaller than the wavelength, and a value for a range is a mean over photon energy. The dip is the lowest clear local minimum from 390 to 750 nm, and its place is only rough.", "The crystal is so anisotropic that the film is calculated from the whole tensor of ε, and not from its mean. The film's value is the daylight that passes through flat grains which are much wider than the wavelength, averaged over all their orientations, for unpolarised light that falls face on. A single crystal 10 nm thick would pass 66 to 84%, depending on its orientation. A film whose grains are far smaller than its thickness would pass 74%, by Bruggeman's effective medium. We haven't tested either model of the grains against a measured film, and grains of a size between them can give a value outside both.", "The free electrons' plasma energy is 5.24 eV (6.4 across c and 0.5 along c). The plasmon is given for light polarised across c, where the crystal conducts best. With the transitions between bands, the lowest plasmon lies at 2.27 eV, where that polarisation's ε₁ rises through zero and ε₂, with the free electrons' part, is 1.5. By axis, the lowest plasmons are: 2.27 eV across c and none under 8 eV (a zero at 0.14 eV is too damped) along c.", "Up to 8 eV, the mean ε₂ of the transitions between bands has local peaks of 9.5 at 4.3 eV and 10 at 6.6 eV. For light polarised across c, the ε₂ of the transitions between bands is already over 1 at 0.3 eV, the lowest energy that is looked at, so no onset is given. But it falls under 1 higher up. Counting only energies below 5 eV, it stays there longest from 0.60 eV, and that stretch ends at 2.23 eV. It is over 1 at the plasmon, so no clear window, in which it would stay under 1, opens there.", "At 633 nm, by axis, ε is −3.2 + 1.1i across c and 9.5 + 0.58i along c. Depending on the polarisation, it reflects 76% across c and 26% along c, a contrast of 50 points.", "Between 0.5 and 5 eV, a small sphere of it in water absorbs with its most prominent peak at 1.93 eV, where its cross-section for each volume is 131 μm² per μm³ and ε is −3.6 + 1.1i for the polarisation that absorbs most. The sphere's plasmon needs ε₁ near −3.5 and a small ε₂.", "From 0.3 eV, the lowest energy that is looked at, to 2.14 eV the crystal is hyperbolic: ε₁ is negative for one polarisation and positive for another, and in both larger in size than ε₂. The loss matters least at 1.30 eV, where ε is −18 + 2.0i across c and 8.3 + 0.07i along c. Its upper end is set by the negative ε₁, and just beyond it ε is −1.1 + 1.2i across c.", "The remaining notes are on the crystal's structure and ground state.", "The crystal lies 32 meV per atom above another structure of this formula, one from the Materials Project in space group P2_1/c."]}, "run_times": {"this_property": ["r²SCAN single point with independent-particle optics (6 atoms, 432 k-points, 99 bands, k·p interpolation between the k-points): 61 s on 4 vCPUs (AMD EPYC)."]}}